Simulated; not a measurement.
{"material": "Cr(110) on HfO₂(111) (baddeleyite structure)", "family": "metal films on oxides and halides", "design": {"metal": "Cr(110)", "substrate": "HfO2(111)"}, "interface": "Cr(110) on HfO₂(111) (baddeleyite structure)", "metal_structure": "bcc", "model": "A clean film on a clean face, at 0 K. It is strained to a common cell with at least six of its atoms to a layer, and never to a smaller one or a multiple of that, even where the two lattices match, so it usually meets the face at many different sites. The work of adhesion is the work to part them, or twice the metal's surface energy if that is less. The contact angle follows from it by the Young–Dupré equation.", "method": "r²SCAN+rVV10 with PAW at 450 eV, in our DFT code. The learned potential PET-MAD searched for the face's reconstruction and the film's placing, and DFT relaxed the lowest that it found, with the ceramic's lower half held and the film's outer layers rigid. There is no dipole correction. Each material's crystal and surface energy, and an insulator's band edges, were calculated once beforehand, and aren't among this design's timed runs.", "check_against_measurements": {"summary": "The work of adhesion was compared with published wetting, mostly read at second hand (Harding 1970, Ogino 1973, Li 1992, Gladkikh 2015, and others). Nearly all is of liquid drops, whose works were divided by 0.78, the median ratio of the liquids' measured tensions to the calculated surface energies. On 46 pairs, changes were 0.73 J/m² off, against 0.84 for predicting none, but changes of substrate alone were no better than predicting none, and Fe, Co and Ni on silica came out about 1 J/m² too low. So the least change is supported only for a change of metal. A single contact angle, fitted to all pairs, does better, at 0.60. Pairs that reacted in the laboratory were left out, though some are allowed here, such as Ti on MgO. The angle was not scored, and the height and the barrier are unchecked. Three pairs that were found later, on Y₂O₃ and BaTiO₃, were missed by 0.4 to 0.6 J/m², and leave those figures nearly as they are. Only 16 of the listed crystals were compared, so the rest are unchecked, as are films of Sb, Bi and compounds.", "properties": {"work of adhesion": {"bar": "missed, with an error in a change of 0.73 J/m² where at most 0.45 was allowed, and 73% of signs right where 80% were needed", "least_change_taken_as_resolved": "0.8 J/m²"}}, "failed": {"a work of adhesion's change between two substrates": "an error in a change of 0.68 J/m², against a bar of 0.45 and 0.60 for predicting no change"}}, "warnings": ["This method makes chromium far too magnetic, with 2.4 to 2.8 μB inside test films and a lattice constant of 2.945 Å in our DFT code, and 2.7 μB and 2.950 Å for the crystal in VASP, against a measured 0.62 μB and 2.884 Å (as quoted by Harris-Lee et al. 2021, arXiv:2103.02532). Held nonmagnetic, in cells of other strains, its surface energy was a quarter higher, and its work to part about 0.1 J/m² higher on three oxides and 1.0 higher on one nitride. So its values needn't be real chromium's.", "The pair was screened for reactions by a potential with no spin, which can miss this metal's."], "work_of_adhesion_J_per_m2": 1.84, "work_to_part_J_per_m2": 1.84, "work_to_part_before_sides_relax_J_per_m2": 2.5, "work_to_part_by_PET_MAD_J_per_m2": 1.97, "contact_angle_degrees": 114, "metal_surface_energy_J_per_m2": 3.13, "ceramic_surface_energy_mean_of_both_faces_J_per_m2": 1.7, "first_layer_above_highest_ceramic_atom_angstrom": 1.54, "first_layer_to_nearest_ceramic_atom": {"Cr–O": {"least_angstrom": 1.93, "mean_angstrom": 2.26}, "Cr–Hf": {"least_angstrom": 2.8, "mean_angstrom": 3.08}}, "in_the_top_angstrom_of_a_cell_of_the_bare_face": "4 O and 1 Hf", "area_angstrom2": 48.7, "film_principal_strains": [0.0487, -0.0535], "angle_as_laid_between_film_shortest_in_plane_bond_and_face_shortest_repeat_degrees": 19.7, "k_mesh": [4, 4, 1], "electron_barrier_with_HSE06_edges_eV": 1.38, "ceramic_HSE06_gap_on_its_mesh_eV": 5.71, "barrier_range_over_the_middle_atoms_eV": 1.1, "barrier_definition": "The bulk's HSE06 conduction edge, lined up on the electrostatic potential at the slab's middle atoms, less the slab's r²SCAN+rVV10 Fermi level. The range is the span of those atoms' line-ups. That span is between single sites of a thin, relaxed slab, and isn't the mean's error. In 173 test designs the innermost atoms alone moved the mean by at most about 0.25 eV.", "bulk_HSE06_and_r2SCAN_edges_seconds_on_16_CPUs": 60, "crystals": ["HfO₂ is indexed in P21/c, with a = 5.092 Å, b = 5.184 Å, c = 5.259 Å, β = 99.3°, as DFT relaxed it."], "structure_relaxed_by_PET_MAD": {"cell_angstrom": [[7.267, 0.0, 0.0], [-3.101, 6.702, 0.0], [0.0, 0.0, 26.375]], "elements": ["O", "O", "O", "O", "Hf", "Hf", "Hf", "Hf", "O", "O", "O", "O", "O", "O", "O", "O", "Hf", "Hf", "Hf", "Hf", "O", "O", "O", "O", "O", "O", "O", "O", "Hf", "Hf", "Hf", "Hf", "O", "O", "O", "O", "Cr", "Cr", "Cr", "Cr", "Cr", "Cr", "Cr", "Cr", "Cr", "Cr", "Cr", "Cr", "Cr", "Cr", "Cr", "Cr", "Cr", "Cr", "Cr", "Cr", "Cr", "Cr", "Cr", "Cr", "Cr", "Cr", "Cr", "Cr", "Cr", "Cr", "Cr", "Cr"], "positions_angstrom": [[3.306, 3.54, 5.5], [-1.061, 2.864, 5.762], [1.013, 5.406, 5.832], [-2.454, 6.222, 6.024], [2.962, 5.24, 6.432], [-0.739, 4.831, 6.506], [4.325, 2.302, 6.684], [0.366, 1.568, 6.77], [5.73, 0.674, 7.08], [2.417, 1.566, 7.152], [4.611, 4.088, 7.614], [0.294, 3.426, 7.744], [-0.493, 5.786, 8.302], [2.439, 5.121, 8.471], [0.431, 0.906, 8.705], [4.34, 1.838, 8.887], [2.438, 0.87, 9.251], [5.83, 0.379, 9.336], [0.58, 4.411, 9.484], [4.0, 3.911, 9.584], [2.127, 2.945, 9.939], [-1.298, 3.94, 10.157], [0.891, 6.388, 10.342], [3.675, 5.644, 10.626], [6.251, 1.376, 11.18], [1.786, 0.736, 11.292], [4.04, 3.101, 11.635], [0.7, 4.124, 11.701], [-1.254, 3.19, 12.161], [2.164, 2.662, 12.146], [4.122, 6.659, 12.336], [0.281, 6.164, 12.334], [-1.537, 5.237, 12.668], [2.199, 6.241, 13.218], [0.397, 2.131, 13.373], [2.921, 1.142, 13.425], [6.179, 2.435, 14.878], [3.646, 4.025, 14.938], [5.45, 7.512, 14.821], [8.476, 5.565, 14.932], [8.422, 3.353, 14.899], [5.827, 4.986, 14.717], [3.887, 1.784, 14.9], [3.278, 6.609, 14.96], [7.204, 4.108, 16.809], [4.68, 5.766, 16.806], [9.828, 2.406, 16.794], [2.017, 7.463, 16.8], [7.524, 1.571, 16.816], [4.943, 3.284, 16.854], [6.991, 6.592, 16.765], [2.315, 4.917, 16.829], [6.204, 2.419, 18.792], [3.612, 4.095, 18.792], [5.695, 7.446, 18.792], [8.287, 5.77, 18.792], [8.542, 3.257, 18.793], [5.95, 4.932, 18.793], [3.867, 1.581, 18.793], [3.358, 6.608, 18.793], [7.245, 4.095, 20.875], [4.654, 5.77, 20.875], [9.837, 2.419, 20.875], [2.062, 7.446, 20.875], [7.5, 1.581, 20.875], [4.908, 3.257, 20.875], [6.991, 6.608, 20.875], [2.316, 4.932, 20.875]]}, "structure_relaxed_by_DFT": {"cell_angstrom": [[7.267, 0.0, 0.0], [-3.101, 6.702, 0.0], [0.0, 0.0, 26.375]], "elements": ["O", "O", "O", "O", "Hf", "Hf", "Hf", "Hf", "O", "O", "O", "O", "O", "O", "O", "O", "Hf", "Hf", "Hf", "Hf", "O", "O", "O", "O", "O", "O", "O", "O", "Hf", "Hf", "Hf", "Hf", "O", "O", "O", "O", "Cr", "Cr", "Cr", "Cr", "Cr", "Cr", "Cr", "Cr", "Cr", "Cr", "Cr", "Cr", "Cr", "Cr", "Cr", "Cr", "Cr", "Cr", "Cr", "Cr", "Cr", "Cr", "Cr", "Cr", "Cr", "Cr", "Cr", "Cr", "Cr", "Cr", "Cr", "Cr"], "positions_angstrom": [[3.306, 3.54, 5.5], [-1.061, 2.864, 5.762], [1.013, 5.406, 5.832], [-2.454, 6.222, 6.024], [2.962, 5.24, 6.432], [-0.739, 4.831, 6.506], [4.325, 2.302, 6.684], [0.366, 1.568, 6.77], [5.73, 0.674, 7.08], [2.417, 1.566, 7.152], [4.611, 4.088, 7.614], [0.294, 3.426, 7.744], [-0.493, 5.786, 8.302], [2.439, 5.121, 8.471], [0.431, 0.906, 8.705], [4.34, 1.838, 8.887], [2.438, 0.87, 9.251], [5.83, 0.379, 9.336], [0.58, 4.411, 9.484], [3.997, 3.913, 9.608], [2.116, 2.943, 9.92], [-1.297, 3.953, 10.144], [0.885, 6.387, 10.329], [3.658, 5.641, 10.639], [6.236, 1.376, 11.119], [1.783, 0.714, 11.252], [4.042, 3.045, 11.596], [0.704, 4.12, 11.667], [-1.232, 3.174, 12.138], [2.163, 2.64, 12.152], [4.126, 6.7, 12.346], [0.287, 6.142, 12.302], [-1.558, 5.226, 12.65], [2.165, 6.278, 13.204], [0.318, 2.081, 13.229], [2.882, 1.088, 13.398], [6.143, 2.386, 14.972], [3.49, 4.063, 14.954], [5.65, 7.373, 14.985], [8.289, 5.653, 14.994], [8.416, 3.243, 14.91], [5.83, 4.919, 14.692], [3.826, 1.68, 14.974], [3.238, 6.566, 15.001], [7.157, 4.065, 17.044], [4.577, 5.732, 17.042], [9.763, 2.383, 17.056], [1.985, 7.415, 17.065], [7.435, 1.534, 17.063], [4.85, 3.247, 17.048], [6.914, 6.561, 17.02], [2.232, 4.879, 17.071], [6.128, 2.382, 19.168], [3.536, 4.058, 19.168], [5.619, 7.409, 19.168], [8.211, 5.733, 19.168], [8.465, 3.22, 19.168], [5.873, 4.896, 19.168], [3.791, 1.545, 19.168], [3.281, 6.571, 19.168], [7.169, 4.058, 21.25], [4.577, 5.733, 21.25], [9.761, 2.382, 21.25], [1.985, 7.409, 21.25], [7.424, 1.545, 21.25], [4.832, 3.22, 21.25], [6.915, 6.571, 21.25], [2.24, 4.896, 21.25]]}, "run_times": ["search of a film's placings with PET-MAD (68 atoms): 57 s on 16 vCPUs (AMD EPYC).", "r²SCAN+rVV10 relaxation of a slab in our DFT code, 6 runs (32 to 68 atoms): 49 to 930 s each on 16 vCPUs (AMD EPYC, Intel Xeon).", "r²SCAN+rVV10 levels of a slab in our DFT code (68 atoms): 86 s on 16 vCPUs (AMD EPYC)."]}